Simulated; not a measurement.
{"formula": "AgCr2O6", "space_group": "P-1", "property": "band gap", "method": {"name": "HSE06, without phonons or spin–orbit coupling", "program": "dft", "known_error": "In our tests on 44 magnetic insulators of 3d metals, HSE06 missed the measured gap, mostly an edge of absorption, by 0.7 eV on average, and was usually too wide."}, "notes": ["The least direct gap is taken within one spin.", "HSE06's band edges were sought on its k-mesh, at points where the ground state's bands lie at or near their edges, and where its own levels pointed to a narrower gap. So a place that symmetry doesn't fix is usually taken from those bands, and is only rough.", "HSE06 can hold up moments and open a false gap in a compound that is really a metal, as many with one d electron or a mixed valence are.", "Coordinates of k are in the reciprocal axes of the conventional cell.", "The remaining notes are on the crystal's structure and ground state.", "r²SCAN+U can choose the wrong magnetic order, or give one to a crystal that really has none."], "caution": "The crystal's structure or ground state is in some doubt; see the notes after the results.", "values": {"band_gap_eV": 1.77, "gap_type": "indirect", "valence_top_at": "near k = (−0.28, 0.22, 0.02)", "conduction_bottom_at": "zone-boundary point k = (0, 0, 0.5)", "least_direct_gap_eV": 1.91, "least_direct_gap_at": "near k = (0.32, 0.36, −0.04)", "sizes_of_the_largest_moments_within_atomic_spheres_μB": {"Cr": 0.8}}, "structure": {"cell": {"a": 5.581, "b": 7.108, "c": 7.19, "alpha": 83.53, "beta": 76.65, "gamma": 76.24}, "sites": [["Ag", "2i", 0.2455, 0.0983, 0.4012], ["Cr", "2i", 0.2296, 0.1944, 0.8879], ["Cr", "2i", 0.2743, 0.6129, 0.2838], ["O", "2i", 0.0456, 0.628, 0.1578], ["O", "2i", 0.1739, 0.7743, 0.4407], ["O", "2i", 0.18, 0.0949, 0.1018], ["O", "2i", 0.325, 0.4013, 0.39], ["O", "2i", 0.3297, 0.0523, 0.7113], ["O", "2i", 0.4549, 0.3458, 0.8636]], "relaxed_in": "r²SCAN+U (U = 1 eV on Cr)", "starting_structure": "a calculated one from the Alexandria database"}, "ground_state": {"method": "r²SCAN+U", "program": "dft", "energy_above_hull_meV_per_atom": 77, "band_gap_eV": 0.59, "magnetic_order": "ferromagnetic", "kind_of_order_is_decided_in_this_method": false}, "notes_on_the_results": {"notes": ["Both edges belong to the majority spin.", "The remaining notes are on the crystal's structure and ground state.", "The magnetic order is undecided, since the lowest states are too close to rank with confidence.", "The gap depends on the order: in r²SCAN+U and on the same k-points, another state, with opposed spins and no net moment, has a gap that is 0.11 eV wider."]}, "run_times": {"this_property": ["HSE06 single point with band energies (18 atoms, 36 k-points, bands at 11 k-points, spin-polarised): 1.9 min on 16 vCPUs (AMD EPYC)."]}}